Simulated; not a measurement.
{"formula": "Li2MgTiO4", "space_group": "I-4m2", "property": "band gap", "method": {"name": "HSE06, without phonons or spin–orbit coupling, but for the values that name the coupling", "program": "dft", "known_error": "In our tests on 25 oxides of early transition metals to which it gave 2 to 4 eV, HSE06 missed the measured gap, mostly an edge of absorption, by 0.4 eV on average, and was usually too wide."}, "notes": ["Coordinates of k are in the reciprocal axes of the conventional cell."], "structure": {"cell": {"a": 4.033, "c": 8.719}, "sites": [["Li", "2a", 0, 0, 0], ["Li", "2c", 0, 0.5, 0.25], ["Mg", "2b", 0, 0, 0.5], ["Ti", "2d", 0, 0.5, 0.75], ["O", "4e", 0, 0, 0.2585], ["O", "4f", 0, 0.5, 0.5306]], "relaxed_in": "r²SCAN", "starting_structure": "a calculated one, made by putting other elements into a structure from the Materials Project or the Crystallography Open Database and relaxing it with the learned potential PET-OMat"}, "values": {"band_gap_eV": 3.48, "gap_type": "indirect", "valence_top_at": "zone-boundary point k = (0.5, 0.5, 0.5)", "conduction_bottom_at": "Γ", "least_direct_gap_eV": 3.53, "least_direct_gap_at": "Γ", "band_gap_with_spin_orbit_eV": 3.47}, "ground_state": {"method": "r²SCAN", "program": "dft", "energy_above_hull_meV_per_atom": 28, "band_gap_eV": 2.31, "magnetic_order": "none"}, "notes_on_the_results": {"notes": ["The gap with spin–orbit coupling is HSE06's, less the 0.01 eV that the coupling takes from the gap in r²SCAN on this structure."]}, "run_times": {"this_property": ["HSE06 single point with band energies (8 atoms, 147 k-points, bands at 4 k-points): 14 s on 16 vCPUs (Intel Xeon).", "r²SCAN+SOC single point with band energies (8 atoms, 128 k-points, with a search for the band edges over many further k-points): 11 s on 16 vCPUs (Intel Xeon).", "Together these used 6.7 vCPU-minutes.", "Of these, the runs added for a study of the band edges with spin–orbit coupling (methods run: r²SCAN+SOC) used 2.9 vCPU-minutes.", "A calculation may also rest on runs that weren't added for it."]}}